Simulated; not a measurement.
{"formula": "NaAgPtBr6", "space_group": "P-31c", "property": "Bader charges", "method": {"name": "r²SCAN+rVV10, with Bader's analysis of the density", "program": "our DFT code", "known_error": "In our tests on over 100 crystals, our DFT code's and VASP's mean charges of an element differed by 0.01 e in the median, and by about 0.3 e at most, in perchlorates, where our DFT code's match a calculation with all the electrons."}, "notes": ["A Bader charge is not an oxidation state: in a salt it's usually smaller, and in an alloy it also counts how the atoms share the space.", "Our own script averages the atoms' charges, and gives any maximum of the density on a bond between two like atoms of a non-metal or metalloid to those atoms.", "The values leave out spin–orbit coupling.", "The remaining notes are on the crystal's structure and ground state.", "r²SCAN+rVV10 puts Cu's and Ag's filled d levels too high, so such a compound's gap is typically 1 to 2 eV too narrow, and can close."], "structure": {"cell": {"a": 6.852, "c": 11.823}, "sites": [["Na", "2c", "1/3", "2/3", 0.25], ["Ag", "2b", 0, 0, 0], ["Pt", "2d", "2/3", "1/3", 0.25], ["Br", "12i", 0.0405, 0.3689, 0.6259]], "relaxed_in": "r²SCAN+rVV10", "starting_structure": "a calculated one from the Alexandria database"}, "values": {"mean_charges_e": {"Na": 0.86, "Ag": 0.59, "Pt": 0.66, "Br": -0.35}, "mean_basin_volumes_Å3": {"Na": 9.0, "Ag": 19.9, "Pt": 16.4, "Br": 32.5}}, "ground_state": {"method": "r²SCAN+rVV10", "program": "our DFT code", "energy_above_hull_meV_per_atom": 45, "magnetic_order": "none"}, "run_times": {"this_property": ["Our DFT code, r²SCAN+rVV10 single point with Bader charges (18 atoms, 96 k-points): 19 s on 16 vCPUs (Intel Xeon)."]}}